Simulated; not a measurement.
{"formula": "PdAgAu2", "space_group": "Fm-3m", "property": "optical response and colour of a metal", "method": {"name": "r²SCAN", "program": "dft", "known_error": "In our tests on 21 metals, its reflectance near 633 nm missed the measured one by 4 percentage points in the median, but by 19 to 28 in copper, TiN and AuAl₂, and in an earlier test by 38 in VN."}, "notes": ["The spectrum is that of independent particles, without local fields or spin–orbit coupling. The free electrons' damping isn't calculated, but taken as 0.1 eV. The transitions between bands are smeared by 0.1 eV, and their lifetimes, which would smooth peaks and dips, are left out.", "A reflectance is a flat surface's at normal incidence, and the colour is that of its mirror reflection in daylight. They and ε are means over polarisations. The film is free-standing and has that mean ε, and the sunlight is AM1.5G. The sphere is far smaller than the wavelength, and a value for a range is a mean over photon energy.", "r²SCAN puts the filled d bands of Ag and Au too high, so any transitions from them begin too low, in a true metal by some tenths of an eV.", "The lowest plasmon is taken as the first energy at which ε₁ rises through zero with an ε₂ under 2, or under 5 if that zero is sharp."], "values": {"unscreened_plasma_energy_of_free_electrons_eV": 6.8, "lowest_plasmon_eV": null, "interband_onset_eV": null, "reflectance_percent": {"450 nm": 53, "550 nm": 55, "633 nm": 60, "650 nm": 61}, "permittivity_at_633_nm": {"ε1": -7.1, "ε2": 13}, "interband_ε2": {"0.5 eV": 86, "0.75 eV": 21, "1 eV": 11, "1.25 eV": 12, "1.5 eV": 12, "2 eV": 13, "3 eV": 8.9, "5 eV": 4.6}, "plasmonic_quality_−ε1/ε2_at_633_nm": 0.53, "colour_CIELAB": {"L*": 80, "a*": 2, "b*": 3, "C*": 4}, "sunlight_absorbed_by_an_opaque_piece_percent": 32, "daylight_through_a_10_nm_film_percent": 33, "absorption_of_a_small_sphere_in_water_um2_per_um3": {"400 to 700 nm": 23, "700 to 1350 nm": 5.7}, "mean_interband_ε2_from_800_to_2500_nm": 22}, "structure": {"cell": {"a": 6.462}, "sites": [["Pd", "4a", 0, 0, 0], ["Ag", "4b", 0.5, 0.5, 0.5], ["Au", "8c", 0.25, 0.25, 0.25]], "relaxed_in": "r²SCAN", "starting_structure": "a calculated one from the Materials Project"}, "ground_state": {"method": "r²SCAN", "program": "dft", "energy_above_hull_meV_per_atom": 31, "magnetic_order": "none"}, "notes_on_the_results": {"notes": ["The mean ε₁ first rises through zero at 5.42 eV, but with an ε₂ of 4.1 that is too damped to count as a plasmon. With such a loss a zero counts only if its width is under a fifth of its energy, and this one's width is 4.46 eV. The mean ε has no plasmon up to 24 eV.", "Up to 8 eV, the mean ε₂ of the transitions between bands has a local peak of 87 at 0.5 eV. It is already over 1 at 0.3 eV, the lowest energy that is looked at, so no onset is given.", "The absorption of a small sphere of it in water has no strong, clear peak between 0.5 and 5 eV, but rises to 76 μm² per μm³ by 5 eV. The sphere's plasmon needs ε₁ near −3.5 and a small ε₂.", "The remaining notes are on the crystal's structure and ground state.", "The crystal lies 31 meV per atom above another structure of this formula, one from Alexandria in space group P4/mmm."]}, "run_times": {"this_property": ["r²SCAN single point with independent-particle optics (4 atoms, 1,024 k-points, 66 bands, k·p interpolation between the k-points): 28 s on 4 vCPUs (Intel Xeon)."]}}